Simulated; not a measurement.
{"title": "On amorphous HfF₄, one Hf atom takes 4 CH₃ in exchange for the surface's halide", "sort": "ligand exchange", "process": "A model of a step in thermal atomic layer etching. Materials and reagents are varied systematically, so this pair needn't be a known or workable etch.", "surface": "amorphous HfF₄. The reacting atom is one of the top Hf atoms, chosen for its low coordination. It starts with 6 F as neighbours, of which 2 F are terminal.", "notation": "Each energy is that of its equation's right side less the left, so it's negative where energy is released. What isn't in square brackets is a gas.", "series": [{"series": "On fluorides and fluorinated surfaces, a metal atom takes 4 CH₃ in exchange for the surface's halide", "what_changes": "the surface", "here": "amorphous HfF₄"}, {"series": "On surfaces of HfF₄, a metal atom takes 4 CH₃ in exchange for the surface's halide", "what_changes": "the face or the site", "here": "amorphous HfF₄"}, {"series": "On amorphous HfF₄, one Hf atom takes 4 of an anionic ligand in exchange for the surface's halide", "what_changes": "the ligand", "here": "CH₃"}, {"series": "On amorphous HfF₄, one Hf atom takes one CH₃ after another", "what_changes": "their number", "here": 4}, {"series": "On fluorides and fluorinated surfaces, a metal atom takes as many CH₃ as its valence", "what_changes": "the surface", "here": "amorphous HfF₄"}], "method": {"slab": "The slab is the lowest of 16 melts that were quenched within about 25 ps by the learned potential PET-MAD with D3(BJ). Both its sides were relaxed in r²SCAN+rVV10 before its lowest atoms were held. For this record DFT relaxed all but the 41 held atoms of the slab's 105 (Hf₂₁F₈₄), in a periodic cell of 11.80 by 11.80 Å at 90° (1.39 nm²) that is 30 Å high.", "dft": "Plane-wave PAW DFT in our DFT code, with a cutoff of 570 eV (around which the plane waves fade out), the Γ point alone, Gaussian smearing of 0.02 eV and a dipole correction. Each gas is one molecule in a box, at the same cutoff. Structures were converged on r²SCAN+rVV10's own forces, to 0.03 eV/Å unless a doubt says otherwise, by our optimiser, in which a learned potential only chooses the next point. Each energy is then a single point with a search for lower electronic states, magnetic ones included. The values in HSE06-D3(BJ), rev-vdW-DF2, RPBE and ωB97M-V are such single points on r²SCAN+rVV10's structures, and not those methods' own minima or saddles. RPBE has no dispersion term, so can put a state that dispersion binds, as it does a large adsorbed molecule, far too high.", "search": "Each changed surface was searched with the potential PET-MAD-S 1.6, learned from r²SCAN without spin, with D3(BJ) added, in 432 to 480 relaxations from random starts, short hot dynamics, ligands placed anew and hops of anions. Only forms in which every ligand is whole and bonded to the reacting atom, and no other metal atom has moved by over 1.6 Å, were counted. Those counts include a deeper search, from new starts and with more moves of anions, for the surface with 3 CH₃ on its Hf atom and 3 F fewer, the surface with 4 CH₃ on its Hf atom and 4 F fewer and the surface without its Hf atom and 4 F. More starts were then made from these states' forms and their relatives' (with other ligands, or more or fewer, on this slab or a like one), and most were first relaxed and ranked with a second learned potential. Such a start led DFT to the given form of [the surface with 4 CH₃ on its Hf atom and 4 F fewer]. This record's counts and times leave out that ranking, and the starts that weren't kept. Molecules' shapes and spins were searched with the learned potential OrbMol-v2. DFT relaxed the lowest one or few of each, and its own lowest is given. A lower form may exist."}, "known_errors": ["This sort missed our check against the temperatures at which chlorosilanes and TiCl₄ begin to etch fluoride powders, which tests only an order. Over 17 cases, the energy of an atom's whole removal from one flat face in r²SCAN+rVV10 put 28 of 38 like pairs (74%) in the measured order, where the mark was 75% and chance gives 50%. Those cases rest on seven slabs, and no other ligand or sort of surface was tested.", "A search with twice the effort and another seed led DFT to a form of one of the changed surfaces over 0.1 eV lower in 11 of 46 repeated cases (by up to 1.33 eV). Those repeats were made without any deeper search. On halides, slabs with 1.5 to 2.1 times the atoms changed 12 cases' energies by 0.076 eV on average (2.1% of their mean size), and by at most 0.22. VASP, on the same structures and where it found the same total moments, changed 26 cases' energies by 0.035 eV on average (1.3% of their mean size), and by at most 0.18. A finer k-mesh changed 24 cases' energies by 0.007 eV on average (0.2% of their mean size), and by at most 0.08.", "With two or more ligands on the atom, one search alone can miss a far lower form. ", "Molecules and crystals passed our check of the changes between like cases, against measured or tabulated enthalpies, which include the vibrations that these energies lack. r²SCAN+rVV10's mean errors, with their shares of the enthalpies' mean size, were 0.17 eV (5%) for 19 sublimations of halides, 0.10 eV (9%) for 13 gaseous dimers and adducts, 0.31 eV (33%) for 9 gas reactions that each exchange two to four F for Cl (half of it from InF₃ alone) and 0.33 eV (35%) for 4 reactions that form gaseous acetylacetonates. In the first two groups its values mostly lie above the enthalpies. On r²SCAN+rVV10's structures the four shares were 4, 8, 50 and 52% in HSE06-D3(BJ); 11, 10, 39 and 46% in rev-vdW-DF2; 43, 42, 41 and 53% in RPBE; 4, 5, 35 and 24% in ωB97M-V.", "Energies are electronic ones, extrapolated to no smearing, with no zero-point, thermal or entropy terms and no spin–orbit coupling. They hold for this slab and coverage, and the slab's size wasn't varied for this case.", "These are differences between minima. No barrier was calculated, nor any decomposition of the ligands, and each gas is the one written molecule, though some would condense or form larger ones."], "doubts": ["An amorphous surface has many unlike sites, and this is one site of one small model."], "values": [{"quantity": "energy to take up the last ligand from its acid", "definition": "[the surface with 3 CH₃ on its Hf atom and 3 F fewer] + CH₄ → [the surface with 4 CH₃ on its Hf atom and 4 F fewer] + HF", "eV": {"r²SCAN+rVV10": 2.95, "HSE06-D3(BJ)": 2.84, "rev-vdW-DF2": 2.94, "RPBE": 3.37, "ωB97M-V": 2.9}, "agreement": "The 4 methods with dispersion agree on the sign, and span 0.11 eV, or 4% of r²SCAN+rVV10's value. RPBE, without dispersion, has the same sign as r²SCAN+rVV10."}, {"quantity": "energy for the atom to leave with its ligands", "definition": "[the surface with 4 CH₃ on its Hf atom and 4 F fewer] → [the surface without its Hf atom and 4 F] + Hf(CH₃)₄", "eV": {"r²SCAN+rVV10": 2.16, "HSE06-D3(BJ)": 1.97, "rev-vdW-DF2": 1.47, "ωB97M-V": 2.23}}, {"quantity": "energy for the atom to leave as its plain halide", "definition": "[the starting surface] → [the surface without its Hf atom and 4 F] + HfF₄", "eV": {"r²SCAN+rVV10": 3.0, "HSE06-D3(BJ)": 2.72, "rev-vdW-DF2": 2.23, "ωB97M-V": 3.05}}, {"quantity": "energy of the whole removal from this site", "definition": "[the starting surface] + 4 CH₄ → [the surface without its Hf atom and 4 F] + Hf(CH₃)₄ + 4 HF", "eV": {"r²SCAN+rVV10": 12.85, "HSE06-D3(BJ)": 12.07, "rev-vdW-DF2": 11.85, "RPBE": 10.27, "ωB97M-V": 12.63}, "agreement": "The 4 methods with dispersion agree on the sign, and span 1.00 eV, or 8% of r²SCAN+rVV10's value. RPBE, without dispersion, has the same sign as r²SCAN+rVV10."}, {"quantity": "energy to take up the last ligand from another reagent", "definition": "[the surface with 3 CH₃ on its Hf atom and 3 F fewer] + Al(CH₃)₃ → [the surface with 4 CH₃ on its Hf atom and 4 F fewer] + AlF(CH₃)₂", "eV": {"r²SCAN+rVV10": 0.78, "rev-vdW-DF2": 0.84, "ωB97M-V": 0.79}}, {"quantity": "energy of the whole removal from this site by that reagent", "definition": "[the starting surface] + 4 Al(CH₃)₃ → [the surface without its Hf atom and 4 F] + Hf(CH₃)₄ + 4 AlF(CH₃)₂", "eV": {"r²SCAN+rVV10": 4.17, "HSE06-D3(BJ)": 3.91, "rev-vdW-DF2": 3.43, "RPBE": 2.03, "ωB97M-V": 4.17}, "agreement": "The 4 methods with dispersion agree on the sign, and span 0.74 eV, or 18% of r²SCAN+rVV10's value. RPBE, without dispersion, has the same sign as r²SCAN+rVV10."}], "notes": ["In the search for the surface with 3 CH₃ on its Hf atom and 3 F fewer, the learned potential met a form 1.32 eV below its own lowest, in which a ligand broke up or bonded to another atom than a metal's, and which DFT didn't calculate. That potential is unreliable where electrons pass to such a metal: it put a hydride on ZrF₄ 2.2 eV lower with its H moved to an F, which in r²SCAN+rVV10 is 2.7 eV higher.", "With 3 CH₃, a form with a ligand on a neighbouring atom may lie lower.", "In the search for the surface with 4 CH₃ on its Hf atom and 4 F fewer, the learned potential met a form 1.97 eV below the given one, in which a ligand broke up or bonded to another atom than a metal's, and which DFT didn't calculate. That potential is unreliable where electrons pass to such a metal: it put a hydride on ZrF₄ 2.2 eV lower with its H moved to an F, which in r²SCAN+rVV10 is 2.7 eV higher.", "With 4 CH₃, a form with a ligand on a neighbouring atom may lie lower."], "states": {"about": "All of these are r²SCAN+rVV10's, unless a key names another method. An atom's number is its place in the cell, and a bonded neighbour is any atom within about 1.3 times the sum of the covalent radii. A slab's gap and edges are those of the whole thin slab at its k-points, surface states and underside included, so they aren't the material's own. Where a molecule has no bound empty level, its LUMO is a state of its box. The dipole is the whole cell's, and is positive where its positive end is on top. Numbers differ from state to state. Positions are those of the reacting atom, its ligands and their bonded neighbours, or of the atoms around a vacancy, with the vacuum along +z.", "each": [{"state": "the starting surface", "formula": "Hf₂₁F₈₄", "bonded_neighbours_Å": {"Hf101": "F58 1.88, F29 1.88, F81 2.06, F43 2.08, F40 2.08, F64 2.14"}, "bonds_that_tie_it_to_the_surface_Å": {"Hf101": [2.06, 2.08, 2.08, 2.14]}, "bader_charges_e": {"Hf101": 2.89}, "gap_eV": {"r²SCAN+rVV10": 6.51, "HSE06-D3(BJ)": 8.09}, "band_edges_from_the_vacuum_eV": {"r²SCAN+rVV10": {"highest_filled": -10.42, "lowest_empty": -3.9}, "HSE06-D3(BJ)": {"highest_filled": -11.54, "lowest_empty": -3.45}}, "dipole_e_Å": 0.31, "positions_Å": "F29 11.54 6.23 16.30; F40 10.16 8.56 15.70; F43 10.86 7.35 13.63; F58 8.60 5.91 16.45; F64 8.46 6.97 13.86; F81 10.44 4.86 14.20; Hf101 9.96 6.53 15.32"}, {"state": "the surface with 3 CH₃ on its Hf atom and 3 F fewer", "formula": "Hf₂₁C₃H₉F₈₁", "other_starts_relaxed_by_dft_lie_higher_by_eV": [0.0, 0.34, 0.43], "bonded_neighbours_Å": {"Hf98": "F78 2.07, F41 2.17, F61 2.28, C107 2.17, C103 2.17, C111 2.34, H114 2.34"}, "bonds_that_tie_it_to_the_surface_Å": {"Hf98": [2.07, 2.17, 2.28]}, "ligands'_bonds_to_metal_atoms_Å": ["CH₃: C103–Hf98 2.17", "CH₃: C107–Hf98 2.17", "CH₃: C111–Hf87 2.39, C111–Hf98 2.34"], "rise_from_its_starting_place_Å": 0.12, "bader_charges_e": {"Hf98": 2.56, "C103": -0.56, "C107": -0.56, "C111": -0.67, "sum over the ligands": -1.56}, "gap_eV": {"r²SCAN+rVV10": 3.85, "HSE06-D3(BJ)": 4.97}, "dipole_e_Å": 0.66}, {"state": "the surface with 4 CH₃ on its Hf atom and 4 F fewer", "formula": "Hf₂₁C₄H₁₂F₈₀", "other_starts_relaxed_by_dft_lie_higher_by_eV": [0.28, 0.37, 0.48, 0.59, 0.65], "bonded_neighbours_Å": {"Hf97": "C106 2.17, C110 2.20, C102 2.28, C114 2.45, F61 2.20, F41 2.26, H115 2.33"}, "bonds_that_tie_it_to_the_surface_Å": {"Hf97": [2.2, 2.26]}, "ligands'_bonds_to_metal_atoms_Å": ["CH₃: C102–Hf86 2.45, C102–Hf97 2.28", "CH₃: C106–Hf97 2.17", "CH₃: C110–Hf97 2.20", "CH₃: C114–Hf85 2.34, C114–Hf97 2.45"], "rise_from_its_starting_place_Å": 0.37, "bader_charges_e": {"Hf97": 2.47, "C102": -0.65, "C106": -0.59, "C110": -0.55, "C114": -0.61, "sum over the ligands": -2.07}, "gap_eV": {"r²SCAN+rVV10": 4.12, "HSE06-D3(BJ)": 5.21}, "band_edges_from_the_vacuum_eV": {"r²SCAN+rVV10": {"highest_filled": -7.24, "lowest_empty": -3.12}, "HSE06-D3(BJ)": {"highest_filled": -7.89, "lowest_empty": -2.68}}, "dipole_e_Å": 0.86, "positions_Å": "F41 10.93 7.85 14.01; F61 8.50 7.18 13.85; Hf85 11.33 3.98 12.51; Hf86 11.40 9.88 14.82; Hf97 9.70 6.94 15.68; C102 9.57 9.14 16.25; H103 8.51 8.98 15.95; H104 9.68 8.76 17.28; H105 9.58 10.23 16.41; C106 8.13 6.20 16.99; H107 7.20 6.78 16.93; H108 8.47 6.24 18.03; H109 7.86 5.16 16.79; C110 11.52 6.62 16.88; H111 11.65 7.36 17.68; H112 12.47 6.58 16.34; H113 11.40 5.64 17.37; C114 10.36 4.97 14.39; H115 9.99 5.73 13.71; H116 11.25 5.17 14.98; H117 9.60 4.32 14.83"}, {"state": "CH₄", "formula": "CH₄", "bonded_neighbours_Å": {"H1": "C2 1.09"}, "bader_charges_e": {"H1": -0.01, "C2": 0.02}}, {"state": "HF", "formula": "HF", "bonded_neighbours_Å": {"H1": "F2 0.92"}, "bader_charges_e": {"H1": 0.72, "F2": -0.72}}, {"state": "the surface without its Hf atom and 4 F", "formula": "Hf₂₀F₈₀", "other_starts_relaxed_by_dft_lie_higher_by_eV": [0.06, 0.06, 0.12, 0.28], "bonded_neighbours_Å": {"F39": "Hf86 2.06, Hf93 2.19", "F60": "Hf91 1.89", "Hf86": "F40 1.87, F39 2.06, F75 2.07, F38 2.09, F29 2.10, F41 2.11, F4 2.19", "Hf85": "F17 2.03, F23 2.03, F69 2.04, F49 2.05, F10 2.07, F77 2.08, F63 2.14", "Hf91": "F60 1.89, F30 1.95, F72 2.06, F28 2.10, F66 2.12, F59 2.15, F26 2.18", "F54": "Hf88 1.89", "F77": "Hf85 2.08, Hf99 2.17", "Hf88": "F34 1.89, F54 1.89, F79 2.11, F19 2.13, F64 2.19, F72 2.19, F8 2.30"}, "gap_eV": {"r²SCAN+rVV10": 6.17, "HSE06-D3(BJ)": 7.77}, "dipole_e_Å": 0.2, "positions_Å": "F39 10.83 -3.71 14.05; F54 17.35 -6.09 15.37; F60 8.37 -4.95 13.74; F77 12.93 -8.37 13.70; Hf85 11.38 -7.84 12.42; Hf86 11.46 -1.85 14.67; Hf88 15.67 -5.58 14.66; Hf91 7.07 -4.49 12.45"}, {"state": "Hf(CH₃)₄", "formula": "HfC₄H₁₂", "bonded_neighbours_Å": {"Hf1": "C10 2.19, C6 2.19, C14 2.19, C2 2.19"}, "bader_charges_e": {"Hf1": 2.28, "C2": -0.54, "C6": -0.54, "C10": -0.54, "C14": -0.54}, "homo_lumo_gap_eV": {"r²SCAN+rVV10": 5.08, "HSE06-D3(BJ)": 6.06}, "positions_Å": "Hf1 8.28 8.61 8.86; C2 7.05 6.81 9.03; H3 7.47 6.09 9.75; H4 6.03 7.04 9.38; H5 6.95 6.29 8.08; C6 7.37 9.99 7.41; H7 7.28 9.53 6.42; H8 6.37 10.30 7.72; H9 7.97 10.90 7.30; C10 8.41 9.60 10.82; H11 7.42 9.87 11.20; H12 8.87 8.95 11.57; H13 9.00 10.52 10.77; C14 10.29 8.07 8.19; H15 10.29 7.67 7.17; H16 10.97 8.93 8.20; H17 10.75 7.30 8.83"}, {"state": "HfF₄", "formula": "HfF₄", "bonded_neighbours_Å": {"Hf1": "F5 1.89, F2 1.89, F4 1.89, F3 1.89"}, "bader_charges_e": {"Hf1": 2.78, "F5": -0.69}}, {"state": "Al(CH₃)₃", "formula": "AlC₃H₉", "bonded_neighbours_Å": {"Al1": "C2 1.95, C10 1.95, C6 1.95"}, "bader_charges_e": {"Al1": 2.35, "C10": -0.75}}, {"state": "AlF(CH₃)₂", "formula": "AlC₂H₆F", "bonded_neighbours_Å": {"Al1": "F2 1.66, C3 1.94, C7 1.94"}, "bader_charges_e": {"Al1": 2.41, "F2": -0.89, "C7": -0.77}}]}, "run_times": ["r²SCAN+rVV10 relaxation in our DFT code, with the learned potential PET-MAD choosing the steps, 21 runs (100 to 117 atoms): 50 to 664 s each on 16 vCPUs (AMD EPYC, AMD EPYC 9755, Intel Xeon).", "r²SCAN+rVV10 single point in our DFT code, with a search for lower electronic states, 21 runs (100 to 117 atoms): 89 to 973 s each on 16 vCPUs (AMD EPYC, AMD EPYC 9755, Intel Xeon).", "search for low forms with the learned potential PET-MAD and D3(BJ), 11 runs (100 to 117 atoms): 823 to 3,853 s each on 16 vCPUs (AMD EPYC, Intel Xeon).", "search for low forms with the learned potential PET-MAD and D3(BJ) (105 atoms): 1,984 s on 32 vCPUs (AMD EPYC).", "rev-vdW-DF2 single point in our DFT code, with a search for lower electronic states, 5 runs (100 to 117 atoms): 50 to 147 s each on 16 vCPUs (AMD EPYC, AMD EPYC 9755, Intel Xeon 6975P-C).", "RPBE single point in our DFT code, with a search for lower electronic states, 5 runs (100 to 117 atoms): 32 to 124 s each on 16 vCPUs (AMD EPYC, AMD EPYC 9755, Intel Xeon).", "HSE06-D3(BJ) single point in our DFT code, with a search for lower electronic states (105 atoms): 20 s on one H200.", "ωB97M-V single point in our DFT code, with a search for lower electronic states (105 atoms): 47 s on one H200.", "HSE06-D3(BJ) single point in our DFT code, with a search for lower electronic states, 3 runs (100 to 114 atoms): 699 to 988 s each on 16 vCPUs (Intel Xeon).", "ωB97M-V single point in our DFT code, with a search for lower electronic states, 3 runs (100 to 114 atoms): 2,591 to 3,282 s each on 16 vCPUs (AMD EPYC, Intel Xeon).", "HSE06-D3(BJ) single point in our DFT code, with a search for lower electronic states (117 atoms): 23 s on one H100.", "ωB97M-V single point in our DFT code, with a search for lower electronic states (117 atoms): 60 s on one H100.", "search for a molecule's low forms with the learned potential OrbMol-v2, 6 runs (2 to 17 atoms): 12 to 46 s each on 8 vCPUs (AMD EPYC, Intel Xeon).", "r²SCAN+rVV10 relaxation of a molecule in our DFT code, with the learned potential OrbMol-v2 choosing the steps, 6 runs (2 to 17 atoms): 12 to 28 s each on 16 vCPUs (AMD EPYC).", "r²SCAN+rVV10 single point of a molecule in our DFT code, with a search for lower electronic states, 6 runs (2 to 17 atoms): 32 to 92 s each on 8 vCPUs (AMD EPYC).", "rev-vdW-DF2 single point of a molecule in our DFT code, with a search for lower electronic states, 6 runs (2 to 17 atoms): 18 to 53 s each on 8 vCPUs (AMD EPYC).", "RPBE single point of a molecule in our DFT code, with a search for lower electronic states, 6 runs (2 to 17 atoms): 9 to 34 s each on 8 vCPUs (AMD EPYC).", "HSE06-D3(BJ) single point of a molecule in our DFT code, with a search for lower electronic states, 4 runs (2 to 13 atoms): 19 to 41 s each on 8 vCPUs (AMD EPYC).", "ωB97M-V single point of a molecule in our DFT code, with a search for lower electronic states, 2 runs (2 to 5 atoms): 66 to 72 s each on 8 vCPUs (AMD EPYC).", "HSE06-D3(BJ) single point of a molecule in our DFT code, with a search for lower electronic states (17 atoms): 12 s on one H100.", "ωB97M-V single point of a molecule in our DFT code, with a search for lower electronic states, 3 runs (10 to 17 atoms): 19 to 21 s each on one H200.", "HSE06-D3(BJ) single point of a molecule in our DFT code, with a search for lower electronic states (5 atoms): 11 s on one H200.", "ωB97M-V single point of a molecule in our DFT code, with a search for lower electronic states (5 atoms): 17 s on one H100.", "a run of our DFT code that needed more memory, 2 runs (10 to 13 atoms): 31 to 49 s each on 8 vCPUs (AMD EPYC)."]}